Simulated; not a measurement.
{"formula": "RbCu2ZrCl8", "space_group": "P-1", "property": "band gap", "method": {"name": "HSE06, without phonons or spin–orbit coupling", "program": "dft", "known_error": "In our tests on 44 magnetic insulators of 3d metals, HSE06 missed the measured gap, mostly an edge of absorption, by 0.7 eV on average, and was usually too wide."}, "notes": ["Whether the gap is direct is judged in the zone of the magnetic cell, which is twice as large as the crystal's primitive cell and folds its bands.", "The remaining notes are on the crystal's structure and ground state.", "r²SCAN binds monovalent Cu in halides too weakly against divalent Cu and the metal, by 0.3 to 0.5 eV for each Cu atom in our tests against measurement. So it makes the real CuCl, CuBr and CuI unstable, and halides with less Cu too stable.", "r²SCAN+rVV10 can choose the wrong magnetic order, or give one to a crystal that really has none."], "structure": {"cell": {"a": 6.096, "b": 6.575, "c": 8.311, "alpha": 75.34, "beta": 79.97, "gamma": 85.4}, "sites": [["Rb", "1a", 0, 0, 0], ["Cu", "2i", 0.4835, 0.5236, 0.8179], ["Zr", "1g", 0, 0.5, 0.5], ["Cl", "2i", 0.0921, 0.5245, 0.778], ["Cl", "2i", 0.1673, 0.8345, 0.3627], ["Cl", "2i", 0.3626, 0.3045, 0.4422], ["Cl", "2i", 0.484, 0.2396, 0.0287]], "relaxed_in": "r²SCAN+rVV10", "starting_structure": "a calculated one from the Alexandria database"}, "values": {"band_gap_eV": 1.06, "gap_type": "direct", "least_direct_gap_eV": 1.06, "sizes_of_the_largest_moments_within_atomic_spheres_μB": {"Cu": 0.35}}, "ground_state": {"method": "r²SCAN+rVV10", "program": "dft", "energy_above_hull_meV_per_atom": 40, "band_gap_eV": 0.46, "magnetic_order": "antiferromagnetic"}, "run_times": {"this_property": ["HSE06 single point with band energies (24 atoms, 12 k-points, bands at 6 k-points, spin-polarised): 69 s on 32 vCPUs (Intel Xeon)."]}}